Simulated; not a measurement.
{"formula": "ZnAl2Se4", "space_group": "I-4", "property": "point defect", "of": {"defect": "Zn on Al's site", "site": ["Al", "2b", 0, 0, 0.5]}, "method": {"name": "HSE06 supercell at one k-point, with the atoms held where r²SCAN left them after a search in PBEsol, and corrected for its size", "program": "VASP 6.6.1, with our DFT code for the band gap and the permittivities, and pydefect 0.10.1 for the correction", "known_error": "This sort of defect wasn't checked systematically, but donors' levels deeper than 0.1 eV were 0.3 eV from measured ones on average, and anion vacancies' 0.5 eV; it binds localised holes less deeply than our study in r²SCAN, by up to 2 eV in the widest gaps."}, "notes": ["This Zn has no valence electron left to give once the defect's charge is −1, so at +1 the further holes are on the host's atoms. Only the nearest neighbours are listed, so longer bonds may be left out.", "The remaining notes are on the crystal's structure and ground state.", "The gap in r²SCAN is typically 20 to 30% too narrow, by our tests."], "caution": "Some of these results are doubtful; see the notes after them.", "structure": {"cell": {"a": 5.571, "c": 10.909}, "sites": [["Zn", "2a", 0, 0, 0], ["Al", "2b", 0, 0, 0.5], ["Al", "2c", 0, 0.5, 0.25], ["Se", "8g", 0.2385, 0.2511, 0.6313]], "relaxed_in": "r²SCAN", "starting_structure": "a measured one from the Crystallography Open Database"}, "values": {"host_band_gap_eV": 3.3, "stable_charges": null, "transition_levels": [{"charges": "+1/0", "above_valence_band_eV": null, "below_conduction_band_eV": null}, {"charges": "0/-1", "above_valence_band_eV": null, "below_conduction_band_eV": null}]}, "ground_state": {"method": "r²SCAN", "program": "our DFT code", "energy_above_hull_meV_per_atom": 0, "magnetic_order": "none"}, "notes_on_the_results": {"notes": ["Charges from +3 to −1 were calculated, in a supercell of 56 atoms whose images lie 11.1 Å apart. There, at one mean-value k-point, away from Γ, VASP relaxed 14 defect structures with PBEsol, and then, with r²SCAN, the best at each charge that the defect held. A relaxation stops, often at its first step in the second functional, once it is predicted to gain under 4 meV more in the first or 8 meV in the second, and that gain is counted. One that runs out of steps may have up to 50 meV left. The size correction (after Kumagai and Oba) uses a static permittivity of 8.3 to 8.4 by axis. Of two sites it is on the one that is lowest at a charge of −1, by 0.03 eV in PBEsol. Its other charges were started only there, and on another site its levels may differ.", "VASP then ran HSE06 on three of the defect's structures and on the perfect cell, with the atoms held. Those are the states that were stable in r²SCAN or might become so, and the hybrid hasn't tested any other charge. The valence-band top is the perfect cell's highest level, moved by r²SCAN's step from its k-point to the true top, and the gap of 3.3 eV is HSE06's by our DFT code.", "As the Fermi level rises through the gap, the defect's charge seems to go from +1 to 0, then −1. (+1/0) isn't settled: at a charge of 0, the study in r²SCAN, with self-interaction taken out, traps its hole, and the hybrid binds it less than that study does, and by under 0.6 eV if at all, on a structure from that study. The charge of +1 may not be stable at all, since the state at a charge of 0 may lie lower. (0/−1) isn't settled: at a charge of 0, the study in r²SCAN, with self-interaction taken out, traps its hole, and the hybrid binds it less than that study does, and by under 0.6 eV if at all, on a structure from that study. Whatever that state's energy, the charges +1 and −1 cross 0.34 eV above the valence-band top and 2.95 eV below the conduction-band bottom, so the acceptor level is at least that deep.", "Counting from the valence-band top, the study from r²SCAN's energies, in the same gap, has (0/−1) at 0.83 eV. That study's energy at a charge of 0 isn't plain r²SCAN's, whose self-interaction tends to spread a carrier. The trapped hole's energy is taken from its orbital, as calculated in the same structure without that carrier.", "At a charge of −1, it has 4 Se at 2.45 Å, where Al had 4 Se at 2.40 Å. At a charge of +1, it has 4 Se at 2.34 to 2.53 Å, where Al had 4 Se at 2.40 Å, and lies 0.6 Å off the site, and 2 Se atoms have moved 0.7 Å off their sites, and two Se have formed a bond of 2.45 Å.", "With self-interaction taken out, the study in r²SCAN traps a hole 0.83 eV from the valence-band top, at a charge of 0. Methods can differ by half an eV or more on such a carrier, even on one structure.", "These further numbers aren't settled. A state at a charge of 0 isn't counted, since a carrier is bound less than in r²SCAN with its self-interaction taken out. If it is counted, then by HSE06's own states, at +1, 0 and −1, (+1/0) lies 0.19 eV above the valence-band top, and (0/−1) lies 0.50 eV above the valence-band top.", "No starting structure put a second hole into the first one's distortion, so a state with two may lie lower than any here, which would deepen its level or add one.", "HSE06 often makes so wide a gap too narrow, by a few tenths of an eV or, in the widest, by over 2 eV, so levels may lie further from one edge or both than is given, and one just inside the true gap may be missed.", "The remaining notes are on the crystal's structure and ground state.", "Only estimates put some other structures of this formula higher, so one may still be lower. They rest partly on a stored DFT result in our DFT code's r²SCAN+rVV10, shifted by a fit to the scale of our DFT code's r²SCAN, and partly on a structure that a learned potential relaxed, and DFT didn't."]}, "run_times": {"this_property": ["Our DFT code, r²SCAN single point (7 atoms, 4×4×4 k-mesh): 7 s on 4 vCPUs (Intel Xeon 6975P-C).", "Our DFT code, HSE06 single point with band energies (7 atoms, 4×4×4 k-mesh, bands at 2 k-points): 39 s on 16 vCPUs (Intel Xeon).", "Our DFT code, r²SCAN single point with band energies (7 atoms, 128 k-points, bands at 4 k-points): 8 s on 4 vCPUs (Intel Xeon 6975P-C).", "Our DFT code, r²SCAN DFPT Γ-point phonons, permittivity and Born charges with their ground state (7 atoms, 5×5×5 k-mesh, further k-points of its own for the field's response): 28 s on 16 vCPUs (AMD EPYC).", "pydefect, finite-size charge corrections, 22 runs: 2 to 4 s each on 4 vCPUs, summing to 58 s.", "Its runs, timed or not, include those on the perfect crystal, and the semilocal search for the defect's structures."]}}